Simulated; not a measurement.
{"fragment": "SiH2I", "formula": "SiH2I", "face": "hexagonal MoSi₂(10-11)", "about": "Part of a network of reactions for the thermal atomic layer deposition of MoSi2 on itself. The slab was cut from the crystal at rev-vdW-DF2's lattice (a = 4.612, c = 6.600 Å), and is 6.8 Å thick, with its lowest 45% of atoms held and Si outermost. In rev-vdW-DF2 it had the lowest surface energy, by only 0.7%, of 24 endings of 6 low-index faces that aren't polar, each in its smallest cell, at chemical potentials midway between those of the film's equilibria with its two neighbouring solids. In rev-vdW-DF2's tests of this slab with Cl, CO and an adatom, a finer k-mesh than the energies' moved an energy of adsorption by up to 0.02 eV (1.5%), a wider cell (where the site was the same) by 0.02 eV (1.3%), and more held layers by 0.03 eV (2.0%), where the percentages are of those energies' mean size. The solid MoSi2 of a cycle's reactions is the usual form, against which this one's static energy is +0.028 eV an atom in rev-vdW-DF2. The film is taken to be this form of the crystal, though it may grow in another, or be amorphous.", "method": "Plane-wave PAW DFT. rev-vdW-DF2 made the structures and vibrations, from starts that learned potentials proposed, and r²SCAN+rVV10, optB88-vdW and RPBE are single points on those structures. optB88-vdW is close kin to rev-vdW-DF2, so their agreement shows little, and RPBE has no dispersion, so it binds large fragments too weakly. A star marks what is adsorbed. Each fragment is alone in its cell on a clean face, where a film that grows is crowded and rough. Energies are electronic, with no zero-point energy unless they say so. The slab is Mo18Si42, with its lowest 27 atoms held, in a cell of 1.07 nm² by 22.5 Å, with a dipole correction. Its k-mesh is 2×2 shifted for structures and 3×3 for energies, which are extrapolated from a Gaussian smearing of 0.2 eV. Each energy had a search for lower electronic states. rev-vdW-DF2's also tested for a magnet, and the other methods have spin only where it found one. Free molecules and solids were relaxed in rev-vdW-DF2 too, in cells and meshes of their own, and each method has one cutoff for them and the slab. Atoms count as bonded within 1.22 times the sum of their covalent radii plus 0.1 Å, and hollows of different stacking aren't told apart. Wavenumbers are with the slab held still, so by the reduced mass the stretch of a bond to one of its atoms is too low, by up to about half where that atom is much the lighter.", "search": "The learned potential PET-MAD relaxed 40 starts, which were made by docking it at random sites. It then tried 16 changes to the lowest. Another learned potential relaxed 96 more starts. DFT relaxed 5 of the proposed structures.", "known_errors": ["Against 9 binding energies of H, O and small molecules on Ru, Rh and Ir, derived from measurements, the mean absolute error was 0.33 eV (29% of the mean size) in rev-vdW-DF2, 0.49 (43%) in r²SCAN+rVV10, 0.33 (29%) in optB88-vdW and 0.29 (25%) in RPBE. In rev-vdW-DF2, all of them were too strong. RPBE's error is mostly that of NH₃ and two alkanes, which it binds too weakly or not at all. In rev-vdW-DF2, 7 differences between them of over 0.2 eV (0.61 on average) were 25% off, and 100% had the right sign. So rev-vdW-DF2 missed our pass mark (0.2 eV and 25%, with differences under 50% off and 85% right in sign). Trends between faces are barely tested. No measured case had a halogen, a precursor or a large ligand, or was on Mo or a compound.", "A random 75 early fragments were searched again, about three times as hard and from another seed. In rev-vdW-DF2 that found a state over 0.1 eV lower (3% of a mean formation energy) in 6 of them, by at most 0.8 eV. The larger ones among them had had about 50 to 65 starts on PET-MAD, where later ones have 112."], "first_starts_that_became_something_else_on_PET-MAD": {"SiH2* + I*": 6, "SiI* + 2 H*": 1}, "formation_energy_eV": {"reaction": "SiH4(g) + HI(g) → SiH2I* + 1.5 H2(g)", "rev-vdW-DF2": -1.74, "r²SCAN+rVV10": -1.87, "optB88-vdW": -1.67, "RPBE": -0.85, "range": "1.02 eV, 67% of their mean size (0.20 eV without RPBE)", "signs": "agree"}, "in_rev-vdW-DF2": {"bonded": "Si to 1 Mo and 1 Si; H to 1 Mo", "bonds_to_the_slab_Å": {"Si1–Si(s)": [2.33], "Si1–Mo(s)": [2.65], "H3–Mo(s)": [1.83]}, "own_bonds_Å": {"Si1–H2": 1.49, "Si1–H3": 1.68, "Si1–I4": 2.53}, "bader_charge_e": -0.25, "bader_charges_e": {"Si1": 1.33, "H2": -0.62, "H3": -0.5, "I4": -0.45}, "work_function_eV": {"clean": 5.07, "with_it": 4.9}, "d_band_centre_of_the_bonded_atoms_when_clean_eV": -0.1, "largest_move_of_a_slab_atom_Å": 0.8, "wavenumbers_cm-1": "24 27 71 129 188 273 321 619 685 1042 1485 2138", "poses_and_their_eV_above_it_on_the_structures_mesh": [["Si to 1 Mo and 1 Si; H to 1 Mo", 0.0], ["Si to 1 Mo and 1 Si; I to 1 Si", 0.05], ["Si to 1 Mo and 2 Si; H to 1 Si", 0.27]], "structure_Å": "Si1 0.00 0.00 1.23; H2 -0.21 0.90 2.40; H3 1.40 0.74 0.65; I4 0.95 -2.06 2.35; Mo(s) 0.91 0.81 -1.12; Si(s) -1.95 -0.77 0.20"}, "doubts": ["Some of these results are doubtful; see the notes after them."], "notes_on_the_results": {"doubts": ["It moves an atom of the slab by 0.8 Å, so it doesn't simply lie on the face as that was cut.", "In DFT 2 of its 5 starts didn't stay whole, and the lowest of those became SiHI* + H*, so this minimum may be a high and short-lived one, whose energy is no guide to how strongly the face binds it."]}, "run_times": ["a search for a fragment's poses with the learned potential PET-MAD (64 atoms): 148 s on 16 vCPUs (AMD EPYC).", "relaxations with a learned potential, and not DFT (64 atoms): 6 s on one shared H100.", "rev-vdW-DF2 relaxation of a slab, 6 runs (60 to 64 atoms): 35 to 377 s each on 16 vCPUs (AMD EPYC, Intel Xeon).", "rev-vdW-DF2 single point on a slab, with a search for lower electronic states, 4 runs (60 to 64 atoms): 17 to 254 s each on 16 vCPUs (AMD EPYC, Intel Xeon).", "r²SCAN+rVV10 single point on a slab, with a search for lower electronic states, 2 runs (60 to 64 atoms): 61 to 138 s each on 16 vCPUs (AMD EPYC, Intel Xeon).", "optB88-vdW single point on a slab, with a search for lower electronic states, 2 runs (60 to 64 atoms): 30 to 101 s each on 16 vCPUs (AMD EPYC, Intel Xeon).", "RPBE single point on a slab, with a search for lower electronic states, 2 runs (60 to 64 atoms): 23 to 34 s each on 16 vCPUs (AMD EPYC, Intel Xeon).", "rev-vdW-DF2 force constants of an adsorbate by finite differences in the DFT code (64 atoms): 167 s on 16 vCPUs (AMD EPYC)."]}